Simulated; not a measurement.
{"series": "Core levels of the products of the adsorption of compounds of Zn on bare amorphous InGaZnO₄", "what_changes": "the ligands", "about": "These values are gathered from the members' own records, and the series may have further members that aren't given here. A pair of members is compared in the methods that have both. The methods disagree on it if two put it in opposite orders, each by more than any stated margin, and it's otherwise too close to tell if one is within that margin. Signs are counted likewise. A percentage is null where the mean size is within the margin. Agreement between methods doesn't show that they're right.", "quantities": [{"quantity": "Zn 2p3/2 binding energy from the clean face's vacuum level, in eV", "methods_and_checks": ["Plane-wave PAW DFT in VASP 6.6.1, as the difference of total energies with and without a core hole, corrected on a surface for the hole's periodic images. Each functional takes the same structure, which r²SCAN+rVV10 in our DFT code relaxed, mostly from a learned potential's proposal. Each element's binding energies are tied to one measured line, so the functionals' agreement on their size shows little, and it's their changes between members that test them. The runs have a frozen core, and on our test molecules r²SCAN's 2p shifts of Al, Si, P and S were on average 6 to 7% larger than all-electron PySCF's, by up to 0.6 eV, and some metals' were off by as large a share or more. A small shift whose initial- and final-state parts nearly cancel can be off by a larger one. A member with unlike atoms of an element gives the sort that its note names. Unless the quantity names an element, that atom can be of another element from one member to the next, as the one that binds comes first. Outside metals each face has its own zero, its vacuum level, so a change of binding energy between faces includes that of their potentials, and spectra wouldn't show it as it stands. Members can differ in their site and coverage, and their own records have the known errors."], "members": [{"member": "ZnMe2", "note": "2p3/2 of Zn in CH3Zn, bonded to C, and to 2 O of the surface; its sort is unchecked against measurements", "r²SCAN": 1027.33, "HSE06": 1027.38, "PBEsol": 1027.21}, {"member": "ZnEt2", "note": "2p3/2 of Zn in C2H5Zn, bonded to C, and to 2 O of the surface; its sort is unchecked against measurements", "r²SCAN": 1027.22, "HSE06": 1027.26, "PBEsol": 1027.09}], "agreement": {"margin": 0.1, "all methods": {"on_each_member's_sign": {"agree": 2, "disagree": 0}, "on_each_pair's_order": {"agree": 1, "disagree": 0}}, "HSE06 against r²SCAN": {"on_each_member's_sign": {"agree": 2, "disagree": 0}, "on_each_pair's_order": {"agree": 1, "disagree": 0}, "mean_difference": 0.045, "mean_absolute_difference_as_percent_of_the_mean_size": 0.0, "mean_absolute_difference_in_changes_between_members_as_percent_of_their_mean_size": 9.1}, "PBEsol against r²SCAN": {"on_each_member's_sign": {"agree": 2, "disagree": 0}, "on_each_pair's_order": {"agree": 1, "disagree": 0}, "mean_difference": -0.125, "mean_absolute_difference_as_percent_of_the_mean_size": 0.0, "mean_absolute_difference_in_changes_between_members_as_percent_of_their_mean_size": 9.1}}}, {"quantity": "shift of the named atom's line from the free molecule's, in eV", "methods_and_checks": ["Plane-wave PAW DFT in VASP 6.6.1, as the difference of total energies with and without a core hole, corrected on a surface for the hole's periodic images. Each functional takes the same structure, which r²SCAN+rVV10 in our DFT code relaxed, mostly from a learned potential's proposal. Each element's binding energies are tied to one measured line, so the functionals' agreement on their size shows little, and it's their changes between members that test them. The runs have a frozen core, and on our test molecules r²SCAN's 2p shifts of Al, Si, P and S were on average 6 to 7% larger than all-electron PySCF's, by up to 0.6 eV, and some metals' were off by as large a share or more. A small shift whose initial- and final-state parts nearly cancel can be off by a larger one. A member with unlike atoms of an element gives the sort that its note names. Unless the quantity names an element, that atom can be of another element from one member to the next, as the one that binds comes first. Outside metals each face has its own zero, its vacuum level, so a change of binding energy between faces includes that of their potentials, and spectra wouldn't show it as it stands. Members can differ in their site and coverage, and their own records have the known errors."], "members": [{"member": "ZnMe2", "note": "2p3/2 of Zn in CH3Zn, bonded to C, and to 2 O of the surface; counted from free ZnMe2's Zn bonded to 2 C; its sort is unchecked against measurements", "r²SCAN": -1.36, "HSE06": -1.31, "PBEsol": -1.45}, {"member": "ZnEt2", "note": "2p3/2 of Zn in C2H5Zn, bonded to C, and to 2 O of the surface; counted from free ZnEt2's Zn bonded to 2 C; its sort is unchecked against measurements", "r²SCAN": -1.2, "HSE06": -1.15, "PBEsol": -1.27}], "agreement": {"margin": 0.1, "all methods": {"on_each_member's_sign": {"agree": 2, "disagree": 0}, "on_each_pair's_order": {"agree": 1, "disagree": 0}}, "HSE06 against r²SCAN": {"on_each_member's_sign": {"agree": 2, "disagree": 0}, "on_each_pair's_order": {"agree": 1, "disagree": 0}, "mean_difference": 0.05, "mean_absolute_difference_as_percent_of_the_mean_size": 3.9, "mean_absolute_difference_in_changes_between_members_as_percent_of_their_mean_size": 0.0}, "PBEsol against r²SCAN": {"on_each_member's_sign": {"agree": 2, "disagree": 0}, "on_each_pair's_order": {"agree": 1, "disagree": 0}, "mean_difference": -0.08, "mean_absolute_difference_as_percent_of_the_mean_size": 6.2, "mean_absolute_difference_in_changes_between_members_as_percent_of_their_mean_size": 12.5}}}, {"quantity": "C 1s binding energy from the clean face's vacuum level, in eV", "methods_and_checks": ["Plane-wave PAW DFT in VASP 6.6.1, as the difference of total energies with and without a core hole, corrected on a surface for the hole's periodic images. Each functional takes the same structure, which r²SCAN+rVV10 in our DFT code relaxed, mostly from a learned potential's proposal. Each element's binding energies are tied to one measured line, so the functionals' agreement on their size shows little, and it's their changes between members that test them. The runs have a frozen core, and on our test molecules r²SCAN's 2p shifts of Al, Si, P and S were on average 6 to 7% larger than all-electron PySCF's, by up to 0.6 eV, and some metals' were off by as large a share or more. A small shift whose initial- and final-state parts nearly cancel can be off by a larger one. A member with unlike atoms of an element gives the sort that its note names. Unless the quantity names an element, that atom can be of another element from one member to the next, as the one that binds comes first. Outside metals each face has its own zero, its vacuum level, so a change of binding energy between faces includes that of their potentials, and spectra wouldn't show it as it stands. Members can differ in their site and coverage, and their own records have the known errors."], "members": [{"member": "ZnMe2", "note": "1s of C in CH3, bonded to 3 H, and to In of the surface; its sort is unchecked against measurements", "r²SCAN": 289.62, "HSE06": 289.69, "PBEsol": 289.68}, {"member": "ZnEt2", "note": "1s of C in C2H5, bonded to 2 H and C, and to In of the surface; its sort is unchecked against measurements", "r²SCAN": 289.81, "HSE06": 289.9, "PBEsol": 289.91}], "agreement": {"margin": 0.1, "all methods": {"on_each_member's_sign": {"agree": 2, "disagree": 0}, "on_each_pair's_order": {"agree": 1, "disagree": 0}}, "HSE06 against r²SCAN": {"on_each_member's_sign": {"agree": 2, "disagree": 0}, "on_each_pair's_order": {"agree": 1, "disagree": 0}, "mean_difference": 0.08, "mean_absolute_difference_as_percent_of_the_mean_size": 0.0, "mean_absolute_difference_in_changes_between_members_as_percent_of_their_mean_size": 10.5}, "PBEsol against r²SCAN": {"on_each_member's_sign": {"agree": 2, "disagree": 0}, "on_each_pair's_order": {"agree": 1, "disagree": 0}, "mean_difference": 0.08, "mean_absolute_difference_as_percent_of_the_mean_size": 0.0, "mean_absolute_difference_in_changes_between_members_as_percent_of_their_mean_size": 21.1}}}, {"quantity": "shift from the substrate's own line, of a surface atom that the species has changed, in eV", "methods_and_checks": ["Plane-wave PAW DFT in VASP 6.6.1, as the difference of total energies with and without a core hole, corrected on a surface for the hole's periodic images. Each functional takes the same structure, which r²SCAN+rVV10 in our DFT code relaxed, mostly from a learned potential's proposal. Each element's binding energies are tied to one measured line, so the functionals' agreement on their size shows little, and it's their changes between members that test them. The runs have a frozen core, and on our test molecules r²SCAN's 2p shifts of Al, Si, P and S were on average 6 to 7% larger than all-electron PySCF's, by up to 0.6 eV, and some metals' were off by as large a share or more. A small shift whose initial- and final-state parts nearly cancel can be off by a larger one. A member with unlike atoms of an element gives the sort that its note names. Unless the quantity names an element, that atom can be of another element from one member to the next, as the one that binds comes first. Outside metals each face has its own zero, its vacuum level, so a change of binding energy between faces includes that of their potentials, and spectra wouldn't show it as it stands. Members can differ in their site and coverage, and their own records have the known errors."], "members": [{"member": "ZnMe2", "note": "3d5/2 of surface In bonded to 3 O, and to C of the species; its sort is unchecked against measurements", "r²SCAN": -0.14, "HSE06": -0.21, "PBEsol": -0.02}, {"member": "ZnEt2", "note": "3d5/2 of surface In bonded to 3 O, and to C of the species; its sort is unchecked against measurements", "r²SCAN": -0.2, "HSE06": -0.26, "PBEsol": -0.09}], "agreement": {"margin": 0.1, "all methods": {"on_each_member's_sign": {"agree": 0, "disagree": 0, "too_close_to_tell": 2}, "on_each_pair's_order": {"agree": 0, "disagree": 0, "too_close_to_tell": 1}}, "HSE06 against r²SCAN": {"on_each_member's_sign": {"agree": 2, "disagree": 0}, "on_each_pair's_order": {"agree": 0, "disagree": 0, "too_close_to_tell": 1}, "mean_difference": -0.065, "mean_absolute_difference_as_percent_of_the_mean_size": 38.2, "mean_absolute_difference_in_changes_between_members_as_percent_of_their_mean_size": null}, "PBEsol against r²SCAN": {"on_each_member's_sign": {"agree": 0, "disagree": 0, "too_close_to_tell": 2}, "on_each_pair's_order": {"agree": 0, "disagree": 0, "too_close_to_tell": 1}, "mean_difference": 0.115, "mean_absolute_difference_as_percent_of_the_mean_size": 67.6, "mean_absolute_difference_in_changes_between_members_as_percent_of_their_mean_size": null}}}]}